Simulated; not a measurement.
{"formula": "Zn2GeSiP4", "space_group": "I-4", "property": "point defect", "of": {"defect": "Zn vacancy", "site": ["Zn", "2c", 0, 0.5, 0.25]}, "method": {"name": "DD-RSH-CAM supercell at one k-point, with the atoms held where r²SCAN left them after a search in PBEsol, and corrected for its size", "program": "VASP 6.6.1, with our DFT code for the band gap and the permittivities, and pydefect 0.10.1 for the correction"}, "notes": ["VASP then ran DD-RSH-CAM on four of the defect's structures and on the perfect cell, with the atoms held. Those are the states that were stable in r²SCAN or might become so, and the hybrid hasn't tested any other charge. The valence-band top is the perfect cell's highest level, moved by r²SCAN's step from its k-point to the true top, and the gap of 2.0 eV is DD-RSH-CAM's by our DFT code. DD-RSH-CAM's share of exact exchange falls from 100% at short range to 10% at long range, which is the inverse of the crystal's electronic permittivity, and is half way between at 0.4 Å.", "At a charge of 0 or above, the vacancy's holes can bond the anions around it in many ways. So further starting structures brought those anions together, or moved one towards the empty site. The most promising new structures, if any, were also relaxed in r²SCAN, and count where it finds them clearly lower. A still lower one isn't ruled out.", "The remaining notes are on the crystal's structure and ground state.", "The gap in r²SCAN is typically 20 to 30% too narrow, by our tests."], "caution": "Some of these results are doubtful; see the notes after them.", "values": {"host_band_gap_eV": 1.95, "stable_charges": [2, -2], "further_charges_may_be_stable": true, "transition_levels": [{"charges": "+2/-2", "above_valence_band_eV": 0.5, "below_conduction_band_eV": 1.45}]}, "structure": {"cell": {"a": 5.413, "c": 10.595}, "sites": [["Zn", "2a", 0, 0, 0], ["Zn", "2c", 0, 0.5, 0.25], ["Ge", "2b", 0, 0, 0.5], ["Si", "2d", 0, 0.5, 0.75], ["P", "8g", 0.2395, 0.2563, 0.6277]], "relaxed_in": "r²SCAN", "starting_structure": "a calculated one from the Open Quantum Materials Database"}, "ground_state": {"method": "r²SCAN", "program": "our DFT code", "energy_above_hull_meV_per_atom": 0, "magnetic_order": "none"}, "notes_on_the_results": {"notes": ["Charges from +2 to −2 were calculated, in a supercell of 48 atoms whose images lie 10.1 Å apart. There, at one mean-value k-point, away from Γ, VASP relaxed 17 defect structures with PBEsol, and then, with r²SCAN, the best at each charge that the defect held. A relaxation stops, often at its first step in the second functional, once it is predicted to gain under 4 meV more in the first or 8 meV in the second, and that gain is counted. One that runs out of steps may have up to 50 meV left. The size correction (after Kumagai and Oba) uses a static permittivity of 11.7 to 11.9 by axis. Of two sites it is on the one that is lowest at a charge of −2, by 0.02 eV in PBEsol. Its other charges were started only there, and on another site its levels may differ.", "As the Fermi level rises through the gap, the defect's charge goes from +2 to −2. (+2/−2) lies 0.50 eV above the valence-band top and 1.45 eV below the conduction-band bottom. It takes more than one electron at once (negative U), and there the charge +1 lies 0.05 eV higher, 0 lies 0.57 eV higher and −1 lies 0.35 eV higher by a hydrogen-like estimate.", "Counting from the valence-band top, the study from r²SCAN's energies, in HSE06's gap of 1.9 eV, has (+2/−2) at 0.44 eV. That puts (+2/−2) 1.45 eV below HSE06's conduction-band bottom.", "At a charge of −2, its 4 nearest P (at first 2.36 Å away) move about 0.15 Å inwards. At a charge of +2, one P atom nearby moves 2.4 Å, into the empty site, and then has 3 P at 2.25 to 2.30 Å.", "At a charge of +2 it has in effect become P on Zn's site beside a vacancy of P. No barrier to that change was calculated, so a plain vacancy may persist, with other levels. Only the nearest neighbours are listed, so longer bonds may be left out.", "The study in r²SCAN has these doubts, which the hybrid hasn't tested. With the Fermi level at the valence-band top, Ge on Zn's site and a distant vacancy of Ge together cost 1.3 eV less, so there this vacancy may turn into such a pair."], "on_the_method": {"known_error": "This sort of defect wasn't checked systematically, but donors' levels deeper than 0.1 eV were 0.4 eV from measured ones on average, and anion vacancies' 0.2 eV."}}, "run_times": {"this_property": ["Our DFT code, r²SCAN DFPT permittivity and Born charges with their ground state (8 atoms, 5×5×5 k-mesh, further k-points of its own for the field's response): 12 s on 16 vCPUs (AMD EPYC).", "Our DFT code, RPA@r²SCAN dielectric matrix at one q-point with its ground state (8 atoms, 4 k-points, 647 empty bands, 150 eV screening cutoff): 10 s on 16 vCPUs (AMD EPYC).", "Our DFT code, DD-RSH-CAM single point (8 atoms, 5×5×5 k-mesh): 57 s on 16 vCPUs (AMD EPYC).", "Our DFT code, DD-RSH-CAM's screened stand-in single point with band energies (8 atoms, 5×5×5 k-mesh, bands at 3 k-points): 85 s on 16 vCPUs (AMD EPYC).", "Our DFT code, r²SCAN single point (8 atoms, 75 k-points): 7 s on 4 vCPUs (AMD EPYC).", "Our DFT code, HSE06 single point with band energies, 2 runs (8 atoms, 5×5×5 k-mesh): 62 s (bands at 1 k-point) and 91 s (bands at 3 k-points) on 16 vCPUs (AMD EPYC).", "Our DFT code, r²SCAN single point with band energies (8 atoms, 128 k-points, bands at 4 k-points): 10 s on 4 vCPUs (AMD EPYC).", "Our DFT code, r²SCAN DFPT Γ-point phonons, permittivity and Born charges with their ground state (8 atoms, 5×5×5 k-mesh, further k-points of its own for the field's response): 27 s on 16 vCPUs (AMD EPYC).", "pydefect, finite-size charge corrections, 17 runs: 2 to 3 s each on 4 vCPUs (Intel Xeon), summing to 36 s.", "Its runs, timed or not, include those on the perfect crystal, and the semilocal search for the defect's structures."]}}